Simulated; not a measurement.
{"formula": "RbTaWO6", "space_group": "Imma", "property": "spin–orbit splittings at the band edges", "method": {"name": "r²SCAN with spin–orbit coupling", "program": "dft", "known_error": "In our tests on 11 semiconductors with no atom heavier than tellurium, r²SCAN's split-off energies were typically 5% under the measured ones (in Carrier and Wei, arXiv:cond-mat/0403409), while its gaps are usually too narrow, and its spin splittings have had only one test against measurement (Sakano et al., arXiv:1205.3005)."}, "notes": ["The bands, and so the gap, were made self-consistent with spin–orbit coupling, with no atom moved.", "The crystal has an inversion, which with time reversal keeps every level twofold, so no band's spins are split.", "Coordinates of k are in the reciprocal axes of the conventional cell.", "The remaining notes are on the crystal's structure and ground state.", "In a wide-gap oxide of Ti, V, Nb, Ta, Mo or W, the gap in r²SCAN is typically 0 to 15% below the measured edge of absorption, by our tests.", "With spin–orbit coupling a gap in r²SCAN is usually too narrow, so it needn't be nearer the real one than the gap without."], "values": {"r²SCAN_gap_without_the_coupling_eV": 3.26, "r²SCAN_gap_with_the_coupling_eV": 3.14, "valence_top_at": "near k = (0, 0.67, 0)", "conduction_bottom_at": "Γ", "valence_spin_splitting_meV": 0, "valence_spin_splitting_coefficient_α_eV_Å": 0, "conduction_spin_splitting_meV": 0, "conduction_spin_splitting_coefficient_α_eV_Å": 0}, "measured": ["Measured on RbWTaO6 (Fd-3m): band gap 3.8 eV (powder)."], "structure": {"cell": {"a": 7.292, "b": 7.346, "c": 10.375}, "sites": [["Rb", "4e", 0, 0.25, 0.6343], ["Ta", "4a", 0, 0, 0], ["W", "4c", 0.25, 0.25, 0.25], ["O", "4e", 0, 0.25, 0.308], ["O", "4e", 0, 0.25, 0.9349], ["O", "16j", 0.1905, 0.0673, 0.1275]], "relaxed_in": "r²SCAN", "starting_structure": "a calculated one from the Alexandria database"}, "ground_state": {"method": "r²SCAN", "program": "dft", "energy_above_hull_meV_per_atom": 10, "magnetic_order": "none"}, "notes_on_the_results": {"notes": ["Without the coupling, the conduction edge at Γ has three levels within 201 meV. With it, the second pair of levels there lies 159 meV higher than the first, and the third 363 meV higher. The closest fit to one threefold level has a split-off energy of 244 meV, with the reverse of the coupling's sign in p orbitals. That doesn't count as a value, since the fit misses one of the levels by 28 meV.", "Without the coupling, the valence edge isn't a threefold level that lies clear of the other bands, so it gets no split-off energy.", "The remaining notes are on the crystal's structure and ground state.", "The crystal lies 10 meV per atom above another structure of this formula, one built by analogy with a form of RbWSbO₆, in space group Ima2."]}, "run_times": {"this_property": ["r²SCAN+SOC single point with band energies (18 atoms, 45 k-points, with a search for the band edges over many further k-points): 29 s on 16 vCPUs (Intel Xeon)."]}}